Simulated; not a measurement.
{"formula": "Ca3Pt8Au", "space_group": "R3m", "property": "optical response and colour of a metal", "method": {"name": "r²SCAN", "program": "dft", "known_error": "In our tests on 21 metals, its reflectance near 633 nm missed the measured one by 4 percentage points in the median, but by 19 to 28 in copper, TiN and AuAl₂, and in an earlier test by 38 in VN."}, "notes": ["The spectrum is that of independent particles, without local fields or spin–orbit coupling. The free electrons' damping isn't calculated, but taken as 0.1 eV. The transitions between bands are smeared by 0.1 eV, and their lifetimes, which would smooth peaks and dips, are left out.", "A reflectance is a flat surface's at normal incidence, and the colour is that of its mirror reflection in daylight. They and ε are means over polarisations. The film is free-standing and has that mean ε, and the sunlight is AM1.5G. The sphere is far smaller than the wavelength, and a value for a range is a mean over photon energy.", "The lowest plasmon is taken as the first energy at which ε₁ rises through zero with an ε₂ under 2, or under 5 if that zero is sharp."], "structure": {"cell": {"a": 5.362, "c": 26.346}, "sites": [["Ca", "3a", 0, 0, 0], ["Ca", "3a", 0, 0, 0.1297], ["Ca", "3a", 0, 0, 0.5122], ["Pt", "3a", 0, 0, 0.3172], ["Pt", "3a", 0, 0, 0.8175], ["Pt", "9b", 0.1673, 0.8327, 0.4006], ["Pt", "9b", 0.1667, 0.8333, 0.9009], ["Au", "3a", 0, 0, 0.6327]], "relaxed_in": "r²SCAN", "starting_structure": "a calculated one from the Alexandria database"}, "values": {"unscreened_plasma_energy_of_free_electrons_eV": 4.19, "least_unscreened_plasma_energy_over_polarisations_eV": 4.04, "polarisation_of_plasmon_and_onset": "none, as they are those of the mean ε", "lowest_plasmon_eV": null, "interband_onset_eV": null, "reflectance_percent": {"450 nm": 54, "550 nm": 57, "633 nm": 60, "650 nm": 61}, "permittivity_at_633_nm": {"ε1": -6.2, "ε2": 19}, "interband_ε2": {"0.5 eV": 69, "0.75 eV": 54, "1 eV": 32, "1.25 eV": 37, "1.5 eV": 30, "2 eV": 19, "3 eV": 13, "5 eV": 6.2}, "plasmonic_quality_−ε1/ε2_at_633_nm": 0.32, "colour_CIELAB": {"L*": 80, "a*": 1, "b*": 3, "C*": 3}, "sunlight_absorbed_by_an_opaque_piece_percent": 37, "daylight_through_a_10_nm_film_percent": 25, "width_of_hyperbolic_range_eV": 0.0, "absorption_of_a_small_sphere_in_water_um2_per_um3": {"400 to 700 nm": 17, "700 to 1350 nm": 4.6}, "mean_interband_ε2_from_800_to_2500_nm": 42}, "ground_state": {"method": "r²SCAN", "program": "dft", "energy_above_hull_meV_per_atom": 3, "magnetic_order": "none"}, "notes_on_the_results": {"notes": ["The free electrons' plasma energy is 4.19 eV (4.3 across c and 4.0 along c). The mean ε₁ first rises through zero at 7.38 eV, but with an ε₂ of 3.8 that is too damped to count as a plasmon. With such a loss a zero counts only if its width is under a fifth of its energy, and this one's width is 4.67 eV. The mean ε has no plasmon up to 24 eV.", "The mean ε₂ of the transitions between bands is already over 1 at 0.3 eV, the lowest energy that is looked at, so no onset is given.", "At 633 nm, depending on the polarisation, it reflects 59% across c and 62% along c, a contrast of 3 points.", "The absorption of a small sphere of it in water has no strong, clear peak between 0.5 and 5 eV, but rises to 76 μm² per μm³ by 5 eV. The sphere's plasmon needs ε₁ near −3.5 and a small ε₂.", "From 7.52 eV to 7.73 eV, ε₁ is negative for one polarisation and positive for another, and that is the widest of several such stretches. But to count as hyperbolic it has to be larger in size than ε₂ in both, and no such range is 0.05 eV wide. Within that stretch it comes nearest at 7.64 eV, where ε is 0.08 + 4.0i across c and −0.09 + 3.8i along c."]}, "run_times": {"this_property": ["r²SCAN single point with independent-particle optics (12 atoms, 256 k-points, 217 bands, k·p interpolation between the k-points): 2.8 min on 4 vCPUs (AMD EPYC)."]}}